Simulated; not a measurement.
{"formula": "MgSe", "space_group": "F-43m", "property": "point defect", "of": {"defect": "Li on Mg's site"}, "method": {"name": "HSE06 supercell at one k-point, with the atoms held where r²SCAN+rVV10 left them after a search in PBEsol, and corrected for its size", "program": "VASP 6.6.1, with our DFT code for the band gap and the permittivities, and pydefect 0.10.1 for the correction", "known_error": "Only two deep acceptors' levels were checked, which were 0.06 and 0.13 eV deeper than measured; it binds localised holes less deeply than our study in r²SCAN, by up to 2 eV in the widest gaps."}, "notes": ["Charges from +3 to −1 were calculated, in a supercell of 54 atoms whose images lie 12.6 Å apart. There, at one mean-value k-point, away from Γ, VASP relaxed 16 defect structures with PBEsol, and then, with r²SCAN+rVV10, the best at each charge that the defect held. A relaxation stops, often at its first step in the second functional, once it is predicted to gain under 4 meV more in the first or 8 meV in the second, and that gain is counted. One that runs out of steps may have up to 50 meV left. The size correction (after Kumagai and Oba) uses a static permittivity of 6.6.", "This Li has no valence electron left to give once the defect's charge is −1, so at +1 the further holes are on the host's atoms. Only the nearest neighbours are listed, so longer bonds may be left out.", "The remaining notes are on the crystal's structure and ground state.", "The gap in r²SCAN+rVV10 is typically 20 to 30% too narrow, by our tests."], "caution": "Some of these results are doubtful; see the notes after them.", "values": {"host_band_gap_eV": 3.67, "stable_charges": [1, 0, -1], "further_charges_may_be_stable": true, "transition_levels": [{"charges": "+1/0", "above_valence_band_eV": 0.62, "below_conduction_band_eV": 3.05}, {"charges": "0/-1", "above_valence_band_eV": 0.68, "below_conduction_band_eV": 2.98}]}, "structure": {"cell": {"a": 5.928}, "sites": [["Mg", "4a", 0, 0, 0], ["Se", "4c", 0.25, 0.25, 0.25]], "relaxed_in": "r²SCAN+rVV10", "starting_structure": "a calculated one from the Open Quantum Materials Database"}, "ground_state": {"method": "r²SCAN+rVV10", "program": "our DFT code", "energy_above_hull_meV_per_atom": 24, "magnetic_order": "none"}, "notes_on_the_results": {"notes": ["VASP then ran HSE06 on three of the defect's structures and on the perfect cell, with the atoms held. Those are the states that were stable in r²SCAN or might become so, and the hybrid hasn't tested any other charge. The valence-band top is the perfect cell's highest level, moved by r²SCAN's step from its k-point to the true top, and the gap of 3.7 eV is HSE06's by our DFT code.", "As the Fermi level rises through the gap, the defect's charge goes from +1 to 0, then −1. (+1/0) lies 0.62 eV above the valence-band top and 3.05 eV below the conduction-band bottom. (0/−1) lies 0.68 eV above the valence-band top and 2.98 eV below the conduction-band bottom.", "Counting from the valence-band top, the study from r²SCAN+rVV10's energies, in the same gap, has (0/−1) at 1.25 eV. That study's energy at a charge of 0 isn't plain r²SCAN's, whose self-interaction tends to spread a carrier. The trapped hole's energy is taken from its orbital, as calculated in the same structure without that carrier.", "At a charge of −1, it has 4 Se at 2.52 to 2.54 Å, where Mg had 4 Se at 2.57 Å. At a charge of 0, with one unpaired electron and 67% of the atoms' spin on one Se, it has 3 Se at 2.47 Å, where Mg had 4 Se at 2.57 Å (of which 1 Se is now 3.18 Å away), and lies 0.3 Å off the site. At a charge of +1, it has 4 Se at 2.42 to 2.62 Å, where Mg had 4 Se at 2.57 Å, and lies 0.6 Å off the site, and 2 Se atoms have moved 0.9 to 1.0 Å off their sites, and two Se have formed a bond of 2.43 Å.", "With self-interaction taken out, the study in r²SCAN traps a hole 1.25 eV from the valence-band top, at a charge of 0. Methods can differ by half an eV or more on such a carrier, even on one structure.", "No starting structure put a second hole into the first one's distortion, so a state with two may lie lower than any here, which would deepen its level or add one.", "The charge 0 is stable by only 0.03 eV, which is within this method's error, so it may not be stable at all. HSE06 often makes so wide a gap too narrow, by a few tenths of an eV or, in the widest, by over 2 eV, so levels may lie further from one edge or both than is given, and one just inside the true gap may be missed.", "The remaining notes are on the crystal's structure and ground state.", "The crystal lies 24 meV per atom above another structure of this formula, a measured one (COD 9008673) in space group Fm-3m."]}, "run_times": {"this_property": ["Our DFT code, r²SCAN single point, 2 runs (2 atoms): 3 s (9×9×9 k-mesh) and 4 s (6×6×6 k-mesh) on 4 vCPUs (AMD EPYC).", "Our DFT code, r²SCAN single point with band energies, 2 runs (2 atoms, 6×6×6 k-mesh): 3 s (bands at 45 k-points) and 5 s (bands at 2 k-points) on 4 vCPUs (AMD EPYC).", "Our DFT code, HSE06 single point with band energies (2 atoms, 5×5×5 k-mesh, bands at 2 k-points): 7 s on 16 vCPUs (AMD EPYC).", "Our DFT code, r²SCAN single point with band energies (2 atoms, 7×7×7 k-mesh, bands at 4 k-points): 3 s on 4 vCPUs (Intel Xeon 6975P-C).", "Our DFT code, r²SCAN DFPT Γ-point phonons, permittivity and Born charges with their ground state (2 atoms, 6×6×6 k-mesh, further k-points of its own for the field's response): 8 s on 4 vCPUs (Intel Xeon Platinum 8488C).", "pydefect, finite-size charge corrections, 24 runs: 2 to 3 s each on 4 vCPUs, summing to 51 s.", "Its runs, timed or not, include those on the perfect crystal, and the semilocal search for the defect's structures."]}}